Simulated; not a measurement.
{"formula": "C15H11BF2N2", "space_group": "C2/c", "property": "effective masses", "method": {"name": "r²SCAN+rVV10 without spin–orbit coupling or phonons, as the bare bands' conductivity masses, averaged over each edge's carriers at 300 K", "program": "The DFT code and BoltzTraP2 26.3.1"}, "notes": ["A carrier's mass is the harmonic mean over directions.", "The distance to the next band is the least at one k-point, among the states within 0.1 eV of the edge.", "Values are capped at 50 mₑ. A heavier mass is only rough, and the interpolation's noise can make it far too light.", "Coordinates of k are in the reciprocal axes of the conventional cell."], "caution": "The crystal's structure or ground state is in some doubt; see the notes after the results.", "structure": {"cell": {"a": 6.16, "b": 20.324, "c": 9.887, "beta": 102.11}, "sites": [["C", "4e", 0, 0.0184, 0.25], ["C", "4e", 0, 0.1558, 0.25], ["C", "4e", 0, 0.9458, 0.25], ["C", "8f", 0.0226, 0.3796, 0.4389], ["C", "8f", 0.1046, 0.4341, 0.1103], ["C", "8f", 0.1092, 0.3243, 0.1062], ["C", "8f", 0.1598, 0.0533, 0.1974], ["C", "8f", 0.1595, 0.1217, 0.1971], ["C", "8f", 0.1888, 0.0888, 0.8153], ["H", "4e", 0, 0.209, 0.25], ["H", "8f", 0.0614, 0.4854, 0.0975], ["H", "8f", 0.0701, 0.2731, 0.0848], ["H", "8f", 0.1896, 0.3783, 0.5002], ["H", "8f", 0.2847, 0.1482, 0.1565], ["H", "8f", 0.2815, 0.0265, 0.1545], ["B", "4e", 0, 0.7971, 0.25], ["N", "8f", 0.192, 0.157, 0.8198], ["F", "8f", 0.0687, 0.2425, 0.6519]], "relaxed_in": "r²SCAN+rVV10", "starting_structure": "a measured one from the Crystallography Open Database"}, "values": {"electron_mass_mₑ": 3.8, "electron_masses_by_direction_mₑ": {"along a": 1.4, "normal to the ab plane": 27, "along b": 30}, "electron_density_of_states_mass_mₑ": 6.2, "effective_density_of_conduction_states_at_300_K_per_cm3": 3.9e+20, "conduction_bottom_at": "near k = (0.51, 0.1, −0.26)", "distance_to_the_next_conduction_band_eV": 0.01, "hole_mass_mₑ": 13, "hole_masses_by_direction_mₑ": {"at 3° from a": 5.3, "at 3° from the normal to the ab plane": 39, "along b": "over 50"}, "hole_density_of_states_mass_mₑ": 13, "effective_density_of_valence_states_at_300_K_per_cm3": 1.1e+21, "valence_top_at": "near k = (0.51, 0.1, −0.26)", "distance_to_the_next_valence_band_eV": 0.0}, "ground_state": {"method": "r²SCAN+rVV10", "program": "dft", "energy_above_hull_meV_per_atom": 201, "magnetic_order": "none"}, "notes_on_the_results": {"notes": ["Holes, whose edge lies at a point near k = (0.51, 0.1, −0.26): 5.26 mₑ at 3° from a, 38.6 at 3° from the normal to the ab plane and 130 along b, with a harmonic mean of 13.4. Their density-of-states mass, with all bands and valleys, is 12.6 mₑ. At the edge's own wavevector, the next band lies 0.02 eV lower. Among the states within 0.1 eV of the edge, that vertical distance falls to zero.", "The remaining notes are on the crystal's structure and ground state.", "In our tests on crystals of molecules, so narrow a gap in r²SCAN+rVV10 was typically 25 to 40% narrower than HSE06's, which may itself be too narrow."], "on_the_method": {"known_error": "We have no test on crystals of molecules or on bands as narrow as its electrons' and holes', whose masses depend strongly on the functional, and whose real carriers often hop as small polarons."}}, "run_times": {"this_property": ["r²SCAN+rVV10 single point with band energies, 6 runs (62 atoms, 20 k-points): from 9 s (bands at 2 k-points) to 53 s (bands at 320 k-points) on 16 vCPUs (AMD EPYC), summing to 3.3 min.", "BoltzTraP2, band interpolation and Boltzmann transport (62 atoms, 4 bands, 289 irreducible k-points): 3 s on 4 vCPUs (AMD EPYC).", "Together these used 52 vCPU-minutes."]}}